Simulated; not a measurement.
{"formula": "Ca2MnAlS5", "space_group": "Cmc2_1", "property": "band gap and magnetic moments under pressure", "method": {"name": "r²SCAN, from cells of slightly less and more volume with the shape and atoms relaxed, at 0 K", "program": "dft", "known_error": "In our tests of r²SCAN on nine mostly stiff crystals without moments, the gap's dE/d ln V was on average 1.0 eV from the measured one and its dE/dP 7 meV per GPa, though a soft crystal's error per GPa can be many times that, and those tests say nothing of a magnet's slopes."}, "notes": ["The remaining notes are on the crystal's structure and ground state.", "r²SCAN can choose the wrong magnetic order, or give one to a crystal that really has none."], "caution": "The crystal's structure or ground state is in some doubt; see the notes after the results.", "structure": {"cell": {"a": 3.684, "b": 17.119, "c": 11.858}, "sites": [["Ca", "4a", 0, 0.1007, 0], ["Ca", "4a", 0, 0.1214, 0.3436], ["Mn", "4a", 0, 0.2263, 0.6122], ["Al", "4a", 0, 0.4294, 0.2044], ["S", "4a", 0, 0.055, 0.5959], ["S", "4a", 0, 0.2718, 0.9777], ["S", "4a", 0, 0.2989, 0.2413], ["S", "4a", 0, 0.3655, 0.6635], ["S", "4a", 0, 0.4883, 0.3698]], "relaxed_in": "r²SCAN", "starting_structure": "a calculated one from the Alexandria database"}, "values": {"gap_slope_with_pressure_meV_per_GPa": -56.5, "gap_slope_with_log_volume_eV": 2.85, "least_direct_gap_slope_with_log_volume_eV": 2.76, "log_moment_slope_with_log_volume": 0.24, "hydrostatic_bulk_modulus_GPa": 50.4}, "ground_state": {"method": "r²SCAN", "program": "dft", "energy_above_hull_meV_per_atom": 69, "band_gap_eV": 0.09, "magnetic_order": "antiferromagnetic"}, "notes_on_the_results": {"notes": ["With 1% less and more volume (steps of 0.01 in ln V), and the shape and atoms relaxed, in the same magnetic order, the pressure changes by +0.51 and −0.49 GPa, which is a bulk modulus of 50.4 GPa. Each 1% of volume changes a by 0.21%, b by 0.43% and c by 0.37%.", "The r²SCAN gap changes by −29 meV when squeezed and by +28 meV when stretched, so dE/d ln V is 2.85 eV and dE/dP is −56.5 meV per GPa.", "The least direct gap changes by −28 meV when squeezed and by +27 meV when stretched, so its dE/d ln V is 2.76 eV and its dE/dP is −54.7 meV per GPa.", "The integral of the spin density's size, which is 0.50 μB per atom, changes by −0.25% when squeezed and by +0.24% when stretched, so d ln m/d ln V is 0.24.", "The remaining notes are on the crystal's structure and ground state.", "Against the structure on which the magnetic orders were first compared, the lowest one's relaxation strains the crystal by up to 2.8% and shifts atoms by up to 0.14 Å.", "Calculated moments can open a gap as narrow as this crystal's in one that is really a metal, as r²SCAN's do in TaSe₂, though a real gap may also be wider."]}, "run_times": {"this_property": ["r²SCAN relaxation in a fixed cell, 7 runs (36 atoms, 60 k-points, spin-polarised): from 35 s (1 step) to 2.6 min (7 steps) on 16 vCPUs, summing to 13 min.", "r²SCAN single point with band energies, 3 runs (36 atoms, 60 k-points, bands at 87 k-points, spin-polarised): 81 s to 3.5 min each on 16 vCPUs, summing to 7.9 min.", "Together these used 5.6 vCPU-hours."]}}